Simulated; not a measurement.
{"series": "Competing phases: rutile TiO₂ with n times 2 Sc for Ti and 1 Mo for Ti, in the lowest arrangement found, stress-free", "what_changes": "the share", "about": "These values are gathered from the members' own records, and the series may have further members that aren't given here. A pair of members is compared in the methods that have both. The methods disagree on it if two put it in opposite orders, each by more than any stated margin, and it's otherwise too close to tell if one is within that margin. Signs are counted likewise. A percentage is null where the mean size is within the margin. Agreement between methods doesn't show that they're right.", "quantities": [{"quantity": "the anatase phase's energy over the rutile one's, in meV per formula unit", "methods_and_checks": [{"for": ["n = 0"], "about": "DFT in VASP at 0 K, in small ordered cells, from structures that the learned potential PET-MAD proposed. Each functional has its own relaxations, but for HSE06, which is on the r²SCAN+rVV10 structures. Of the checks against measurements that bear on such cells, r²SCAN+rVV10 passed none and missed 1, as the members' records say. Every method here puts undoped anatase, brookite and α-PbO₂-type TiO₂ below rutile, though all three are measured to lie above it."}, {"for": ["n = 1 in 16 formula units, Ti₁₃Sc₂MoO₃₂", "n = 1 in 8 formula units, Ti₅Sc₂MoO₁₆"], "about": "DFT in VASP at 0 K, in small ordered cells, from structures that the learned potential PET-MAD proposed. Each functional has its own relaxations, but for HSE06, which is on the r²SCAN+rVV10 structures. Of the checks against measurements that bear on such cells, r²SCAN+rVV10 passed none and missed 1, as the members' records say. A doped cell is one arrangement in one shape of cell, either of which can decide the sign of a change. Every method here puts undoped anatase, brookite and α-PbO₂-type TiO₂ below rutile, though all three are measured to lie above it."}], "members": [{"member": "n = 0", "r²SCAN+rVV10": -4.3, "PBEsol": -62.8, "LDA": -34.6, "HSE06": -91.3}, {"member": "n = 1 in 16 formula units, Ti₁₃Sc₂MoO₃₂", "r²SCAN+rVV10": 4.4, "PBEsol": -53.0, "LDA": -24.3, "HSE06": -86.5}, {"member": "n = 1 in 8 formula units, Ti₅Sc₂MoO₁₆", "note": "As the cell repeats, its added Mo and Sc atoms form endless rows of sites under 4.7 Å apart.", "r²SCAN+rVV10": 27.5, "PBEsol": -33.5, "LDA": -19.1, "HSE06": -43.5}], "agreement": {"margin": 1.5, "all methods": {"on_each_member's_sign": {"agree": 1, "disagree": 2}, "on_each_pair's_order": {"agree": 3, "disagree": 0}}, "PBEsol against r²SCAN+rVV10": {"on_each_member's_sign": {"agree": 1, "disagree": 2}, "on_each_pair's_order": {"agree": 3, "disagree": 0}, "mean_difference": -59.0, "mean_absolute_difference_as_percent_of_the_mean_size": 488.7, "mean_absolute_difference_in_changes_between_members_as_percent_of_their_mean_size": 11.3}, "LDA against r²SCAN+rVV10": {"on_each_member's_sign": {"agree": 1, "disagree": 2}, "on_each_pair's_order": {"agree": 3, "disagree": 0}, "mean_difference": -35.2, "mean_absolute_difference_as_percent_of_the_mean_size": 291.7, "mean_absolute_difference_in_changes_between_members_as_percent_of_their_mean_size": 56.3}, "HSE06 against r²SCAN+rVV10": {"on_each_member's_sign": {"agree": 1, "disagree": 2}, "on_each_pair's_order": {"agree": 3, "disagree": 0}, "mean_difference": -83.0, "mean_absolute_difference_as_percent_of_the_mean_size": 687.6, "mean_absolute_difference_in_changes_between_members_as_percent_of_their_mean_size": 62.6}}}, {"quantity": "the α-PbO₂-type phase's energy over the rutile one's, in meV per formula unit", "methods_and_checks": [{"for": ["n = 0"], "about": "DFT in VASP at 0 K, in small ordered cells, from structures that the learned potential PET-MAD proposed. Each functional has its own relaxations, but for HSE06, which is on the r²SCAN+rVV10 structures. Of the checks against measurements that bear on such cells, r²SCAN+rVV10 passed none and missed 1, as the members' records say. Every method here puts undoped anatase, brookite and α-PbO₂-type TiO₂ below rutile, though all three are measured to lie above it."}, {"for": ["n = 1 in 16 formula units, Ti₁₃Sc₂MoO₃₂", "n = 1 in 8 formula units, Ti₅Sc₂MoO₁₆"], "about": "DFT in VASP at 0 K, in small ordered cells, from structures that the learned potential PET-MAD proposed. Each functional has its own relaxations, but for HSE06, which is on the r²SCAN+rVV10 structures. Of the checks against measurements that bear on such cells, r²SCAN+rVV10 passed none and missed 1, as the members' records say. A doped cell is one arrangement in one shape of cell, either of which can decide the sign of a change. Every method here puts undoped anatase, brookite and α-PbO₂-type TiO₂ below rutile, though all three are measured to lie above it."}], "members": [{"member": "n = 0", "r²SCAN+rVV10": -26.6, "PBEsol": -22.4, "LDA": -28.5, "HSE06": -6.2}, {"member": "n = 1 in 16 formula units, Ti₁₃Sc₂MoO₃₂", "r²SCAN+rVV10": -39.8, "PBEsol": -31.6, "LDA": -36.1, "HSE06": -25.2}, {"member": "n = 1 in 8 formula units, Ti₅Sc₂MoO₁₆", "note": "As the cell repeats, its added Mo and Sc atoms form endless rows of sites under 4.7 Å apart.", "r²SCAN+rVV10": -55.9, "PBEsol": -45.9, "LDA": -64.4, "HSE06": -25.2}], "agreement": {"margin": 1.5, "all methods": {"on_each_member's_sign": {"agree": 3, "disagree": 0}, "on_each_pair's_order": {"agree": 2, "disagree": 0, "too_close_to_tell": 1}}, "PBEsol against r²SCAN+rVV10": {"on_each_member's_sign": {"agree": 3, "disagree": 0}, "on_each_pair's_order": {"agree": 3, "disagree": 0}, "mean_difference": 7.47, "mean_absolute_difference_as_percent_of_the_mean_size": 18.3, "mean_absolute_difference_in_changes_between_members_as_percent_of_their_mean_size": 19.8}, "LDA against r²SCAN+rVV10": {"on_each_member's_sign": {"agree": 3, "disagree": 0}, "on_each_pair's_order": {"agree": 3, "disagree": 0}, "mean_difference": -2.23, "mean_absolute_difference_as_percent_of_the_mean_size": 11.5, "mean_absolute_difference_in_changes_between_members_as_percent_of_their_mean_size": 41.6}, "HSE06 against r²SCAN+rVV10": {"on_each_member's_sign": {"agree": 3, "disagree": 0}, "on_each_pair's_order": {"agree": 2, "disagree": 0, "too_close_to_tell": 1}, "mean_difference": 21.9, "mean_absolute_difference_as_percent_of_the_mean_size": 53.7, "mean_absolute_difference_in_changes_between_members_as_percent_of_their_mean_size": 54.9}}}]}